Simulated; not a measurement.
{"formula": "KTl2TaS4", "space_group": "Pmn2_1", "property": "electric field gradients and quadrupole couplings", "method": {"name": "r²SCAN+rVV10", "program": "dft", "known_error": "In our tests on 74 crystals, 83 quadrupole couplings of various elements lay typically 10% from the measured ones, and within 25% four times in five, though small ones can be far off."}, "notes": ["The gradients are for atoms at rest. Vzz is the tensor's principal value of largest size. A coupling is the size of eQVzz/h, for the isotope's tabulated quadrupole moment Q (Stone, IAEA, INDC(NDS)-0833, 2021). A site's number counts its element's sites in the structure's order.", "Spin–orbit coupling is left out, which can move the gradients at and beside Tl and Ta. In our tests it moved some heavy elements' by next to nothing, and Bi's in Bi₂Se₃ by over half.", "We haven't compared a gradient at Tl with measurement, so the known error doesn't cover it.", "The remaining notes are on the crystal's structure and ground state.", "The gap in r²SCAN+rVV10 is typically 20 to 30% too narrow, by our tests.", "With spin–orbit coupling a gap in r²SCAN+rVV10 is usually too narrow, so it needn't be nearer the real one than the gap without."], "values": {"sites": {"K": {"Vzz_1e21_V_per_m2": 0.92, "asymmetry": 0.54, "Vzz_axis": "along a", "isotope": "39K", "quadrupole_coupling_size_MHz": 1.35, "highest_NQR_line_MHz": 0.706}, "Tl": {"Vzz_1e21_V_per_m2": -13.6, "asymmetry": 0.44}, "Ta": {"Vzz_1e21_V_per_m2": 13.9, "asymmetry": 0.19, "isotope": "181Ta", "quadrupole_coupling_size_MHz": 1066, "highest_NQR_line_MHz": 228}, "S1": {"Vzz_1e21_V_per_m2": -0.61, "asymmetry": 0.42, "isotope": "33S", "quadrupole_coupling_size_MHz": 1.02, "highest_NQR_line_MHz": 0.523}, "S2": {"Vzz_1e21_V_per_m2": 3.57, "asymmetry": 0.79, "isotope": "33S", "quadrupole_coupling_size_MHz": 5.99, "highest_NQR_line_MHz": 3.3}, "S3": {"Vzz_1e21_V_per_m2": 2.18, "asymmetry": 0.64, "isotope": "33S", "quadrupole_coupling_size_MHz": 3.66, "highest_NQR_line_MHz": 1.95}}}, "structure": {"cell": {"a": 8.642, "b": 9.368, "c": 6.232}, "sites": [["K", "2a", 0, 0.0997, 0], ["Tl", "4b", 0.1973, 0.3441, 0.4784], ["Ta", "2a", 0, 0.7899, 0.5803], ["S", "2a", 0, 0.0249, 0.4961], ["S", "2a", 0, 0.7738, 0.9462], ["S", "4b", 0.224, 0.6772, 0.4814]], "relaxed_in": "r²SCAN+rVV10", "starting_structure": "a calculated one from the Alexandria database"}, "ground_state": {"method": "r²SCAN+rVV10", "program": "dft", "energy_above_hull_meV_per_atom": 61, "magnetic_order": "none"}, "run_times": {"this_property": ["r²SCAN+rVV10 single point with electric field gradients (16 atoms, 72 k-points): 74 s on 4 vCPUs (Intel Xeon)."]}}